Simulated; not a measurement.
{"formula": "Ca4Ni3CoSi8O24", "space_group": "P2", "property": "effective masses", "method": {"name": "r²SCAN+U without spin–orbit coupling or phonons, as the bare bands' conductivity masses, averaged over each edge's carriers at 300 K", "program": "The DFT code and BoltzTraP2 26.3.1"}, "notes": ["A carrier's mass is the harmonic mean over directions.", "The distance to the next band is the least at one k-point, among the states within 0.1 eV of the edge.", "A density-of-states mass is that of one band with both spins which would hold as many carriers.", "The moments are held in their order, which a real crystal may have lost at 300 K. Another order, even of nearly the same energy, can halve or double a heavy mass.", "Values are capped at 50 mₑ. A heavier mass is only rough, and the interpolation's noise can make it far too light.", "The calculated cell is nearly 2 copies of a smaller one. That folds the bands, so the next band can be the same one, brought from another wavevector.", "These masses can depend strongly on the U, and with the same U two codes differed by a quarter in one of our tests. Real carriers in such a crystal may hop as small polarons, which are left out.", "The remaining notes are on the crystal's structure and ground state.", "In our tests on oxides, the gap in r²SCAN with a U missed measured ones by 0.5 eV on average, and was about as often too wide as too narrow.", "r²SCAN+U can choose the wrong magnetic order, or give one to a crystal that really has none."], "caution": "Some of these results are doubtful; see the notes after them.", "values": {"electron_mass_mₑ": "over 50", "electron_masses_by_direction_mₑ": {"along a": 49, "along b": "over 50", "normal to the ab plane": "over 50"}, "electron_density_of_states_mass_mₑ": 13, "effective_density_of_conduction_states_at_300_K_per_cm3": 1.2e+21, "distance_to_the_next_conduction_band_of_its_spin_eV": 0.29, "distance_to_the_conduction_bottom_of_the_other_spin_eV": 0.32, "hole_mass_mₑ": 41, "hole_masses_by_direction_mₑ": {"along a": 28, "normal to the ab plane": 36, "along b": "over 50"}, "hole_density_of_states_mass_mₑ": 8.2, "effective_density_of_valence_states_at_300_K_per_cm3": 5.9e+20, "distance_to_the_next_valence_band_of_its_spin_eV": 0.0, "distance_to_the_valence_top_of_the_other_spin_eV": 0.38}, "structure": {"cell": {"a": 5.24, "b": 8.91, "c": 9.759, "beta": 105.36}, "sites": [["Ca", "1a", 0, 0, 0], ["Ca", "1b", 0, 0.9042, 0.5], ["Ca", "1c", 0.5, 0.4053, 0], ["Ca", "1d", 0.5, 0.5013, 0.5], ["Ni", "1a", 0, 0.6118, 0], ["Ni", "1b", 0, 0.2947, 0.5], ["Ni", "1c", 0.5, 0.7935, 0], ["Co", "1d", 0.5, 0.1123, 0.5], ["Si", "2e", 0.1915, 0.2967, 0.212], ["Si", "2e", 0.1911, 0.6091, 0.7131], ["Si", "2e", 0.3072, 0.1101, 0.7879], ["Si", "2e", 0.3088, 0.7946, 0.2864], ["O", "2e", 0.1071, 0.2217, 0.8525], ["O", "2e", 0.1089, 0.6827, 0.3509], ["O", "2e", 0.21, 0.454, 0.1385], ["O", "2e", 0.2107, 0.4518, 0.6396], ["O", "2e", 0.2186, 0.1161, 0.6174], ["O", "2e", 0.2232, 0.789, 0.1157], ["O", "2e", 0.2756, 0.292, 0.3827], ["O", "2e", 0.2768, 0.6157, 0.8838], ["O", "2e", 0.2902, 0.9519, 0.3597], ["O", "2e", 0.2905, 0.9523, 0.8613], ["O", "2e", 0.3935, 0.1848, 0.1491], ["O", "2e", 0.3912, 0.7213, 0.6491]], "relaxed_in": "r²SCAN+U (U = 2.4 eV on Ni and 2.3 eV on Co)", "starting_structure": "a calculated one from the Materials Project"}, "ground_state": {"method": "r²SCAN+U", "program": "dft", "energy_above_hull_meV_per_atom": 0, "magnetic_order": "ferrimagnetic"}, "notes_on_the_results": {"notes": ["Electrons: 48.7 mₑ along a, 3700 along b and 12000 normal to the ab plane, with a harmonic mean of 140. Their density-of-states mass, that of one band with both spins which would hold as many carriers as all their valleys do, is 13.3 mₑ. At the edge's own wavevector, the next band of its spin lies 0.37 eV higher. Among the states within 0.1 eV of the edge, that vertical distance falls to about 0.29 eV. The other spin's edge lies about 0.32 eV higher.", "Holes: 27.8 mₑ along a, 35.6 normal to the ab plane and 110 along b, with a harmonic mean of 41.2. Their density-of-states mass, that of one band with both spins which would hold as many carriers as all their valleys do, is 8.23 mₑ. At the edge's own wavevector, the next band of its spin lies 0.10 eV lower. Among the states within 0.1 eV of the edge, that vertical distance falls to zero. The other spin's edge lies about 0.38 eV lower."], "on_the_method": {"known_error": "We have no test on magnets or on bands as narrow as its electrons' and holes', whose masses depend strongly on the functional and the U, and whose real carriers often hop as small polarons."}}, "run_times": {"this_property": ["r²SCAN+U single point with band energies, 4 runs (40 atoms, 112 k-points, spin-polarised): from 1.9 min (bands at 40 k-points) to 12 min (bands at 320 k-points) on 16 vCPUs (AMD EPYC), summing to 22 min.", "BoltzTraP2, band interpolation and Boltzmann transport (40 atoms, 11 bands, 48 irreducible k-points): 5 s on 4 vCPUs (AMD EPYC).", "Together these used 5.8 vCPU-hours."]}}